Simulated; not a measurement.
{"formula": "KMgP3O9", "space_group": "P-6c2", "property": "Seebeck coefficient against doping and temperature", "of": {"carriers": "electrons"}, "method": {"name": "Boltzmann equation at a constant relaxation time, on r²SCAN's bands with spin–orbit coupling", "program": "The DFT code and BoltzTraP2 26.3.1", "known_error": "In our only tests with gaps over 1 eV in r²SCAN, on three oxides and TiCoSb, whose gaps reach 2.2 eV, it fell short of all 14 measured coefficients, typically by a third. Our checks add no k-points between the lines that a note describes, so a value can occasionally be off by several times what they show, above all where many bands cross near an edge, as in a supercell."}, "notes": ["Each mass is that of one parabolic band with as many electrons and the same conductivity or Seebeck coefficient.", "The values without an axis are for grains of all orientations side by side.", "While one sign of carrier conducts, the coefficient depends on how the relaxation time changes with energy, and not on its length. The second set of values has scattering in proportion to the density of states, which in doped crystals missed measurements by more, nearly always falling short, and sometimes had the wrong sign.", "The highest power factor is sought among the dopings of 10¹⁷ to 10²¹ per cm³ that give the coefficient the carriers' own sign, and leave the Fermi level within 0.5 eV of the gap.", "Doping only moves the Fermi level in the static crystal's bands, which is crude at 10²¹ per cm³. Phonon drag and polarons are left out, and whether the crystal can be so doped or so heated isn't calculated.", "The remaining notes are on the crystal's structure and ground state.", "A real form can lie above another if it is made at high pressure or temperature. DFT can also misrank two forms, as r²SCAN puts rutile above anatase, and hcp Co above bcc.", "The gap in r²SCAN is typically 20 to 30% too narrow, by our tests."], "structure": {"cell": {"a": 6.623, "c": 9.822}, "sites": [["K", "2a", 0, 0, 0], ["Mg", "2c", "1/3", "2/3", 0], ["P", "6k", 0.4416, 0.049, 0.25], ["O", "6k", 0.4275, 0.2839, 0.25], ["O", "12l", 0.0741, 0.4115, 0.12]], "relaxed_in": "r²SCAN", "starting_structure": "a measured one from the Crystallography Open Database"}, "values": {"net_doping_per_cm3": [1e+18, 1e+19, 1e+20, 1e+21], "seebeck_coefficient_microvolt_per_K": {"300 K": [-412, -221, -73, null], "600 K": [-502, -307, -130, null], "900 K": [-556, -359, -173, null]}, "seebeck_coefficient_with_scattering_by_density_of_states_microvolt_per_K": {"300 K": [-367, -180, null, null], "600 K": [-456, -262, -94, null], "900 K": [-507, -311, -131, null]}, "seebeck_coefficient_by_axis_microvolt_per_K": {"a": {"300 K": [-412, -221, -73, null], "600 K": [-503, -307, -130, null], "900 K": [-556, -359, -173, null]}, "c": {"300 K": [-412, null, null, null], "600 K": [-502, -306, -130, null], "900 K": [-556, -359, -174, null]}}, "conductivity_over_relaxation_time_1e18_per_ohm_m_s": {"300 K": [0.052, 0.52, 5.1, null], "600 K": [0.051, 0.51, 5.0, null], "900 K": [0.05, 0.5, 4.9, null]}, "conductivity_over_relaxation_time_by_axis_1e18_per_ohm_m_s": {"a": {"300 K": [0.054, 0.54, 5.2, null], "600 K": [0.053, 0.53, 5.2, null], "900 K": [0.052, 0.52, 5.1, null]}, "c": {"300 K": [0.049, null, 4.7, null], "600 K": [0.048, 0.48, 4.6, null], "900 K": [0.047, 0.47, 4.6, null]}}, "fermi_level_above_the_conduction_band_bottom_eV": {"300 K": [-0.06, 0.01, 0.14, null], "600 K": [-0.17, -0.05, 0.13, null], "900 K": [-0.31, -0.12, 0.1, null]}, "conductivity_mass_in_electron_masses": {"300 K": [0.54, 0.54, 0.56, null], "600 K": [0.55, 0.55, 0.56, null], "900 K": [0.56, 0.56, 0.58, null]}, "seebeck_mass_in_electron_masses": {"300 K": [0.53, 0.53, 0.54, null], "600 K": [0.54, 0.54, 0.54, null], "900 K": [0.54, 0.54, 0.54, null]}, "highest_power_factor_over_relaxation_time_1e10_W_per_m_K2_s": {"300 K": 3.1, "600 K": 8.5, "900 K": 15}, "doping_at_that_power_factor_per_cm3": {"300 K": 4e+19, "600 K": 9e+19, "900 K": 2e+20}, "seebeck_coefficient_at_that_power_factor_microvolt_per_K": {"300 K": -129, "600 K": -135, "900 K": -134}, "gap_of_these_bands_eV": 5.83}, "ground_state": {"method": "r²SCAN", "program": "dft", "energy_above_hull_meV_per_atom": 6, "magnetic_order": "none"}, "notes_on_the_results": {"notes": ["The bands have a gap of 5.83 eV, against a gap of 5.83 eV without spin–orbit coupling.", "Within 0.3 eV of their bottom, the conduction bands have minima at Γ (one valley).", "The sums count the calculated bands' states within 1.2 eV of the band edges, with BoltzTraP2's limit on the Fermi function's argument (fd._FD_XMAX) set to 60. For the second set, our script finds the mean squared velocity at each energy in bins of 0.005 meV, on up to eight randomly shifted k-meshes.", "BoltzTraP2 interpolated the bands from 171 k-points that symmetry leaves distinct, and misses further points near the edges by about 1 meV. The crystal's lattice planes lie up to 9.8 Å apart, so each k-point near a band edge was put on a line of 16 across the zone, at right angles to those planes. As a check, the sums were repeated with lines of half as many, and with a Fourier series that is smoother from one line to the next, each time with other random shifts. That changes the given tables of Seebeck coefficients and conductivities by 5% or less, with a coefficient's size taken as at least 86 μV/K and at most 500. Any that it changes by over 5%, or doesn't give, is null, as is an axis's coefficient wherever its conductivity is. So is any mass or power factor that rests on one, or itself changes by over 10%, or whose best doping isn't settled.", "A Seebeck coefficient is also null where the Fermi level would lie over 0.5 eV beyond the gap, which wasn't calculated.", "The remaining notes are on the crystal's structure and ground state.", "The crystal lies 6 meV per atom above another structure of this formula, one from our own calculations in space group R3."]}, "run_times": {"this_property": ["r²SCAN+SOC single point with band energies, 2 runs (28 atoms, 48 k-points): 18 s (bands at 21 k-points) and 90 s (bands at 96 k-points) on 16 vCPUs (AMD EPYC).", "r²SCAN+SOC single point with band energies (28 atoms, 48 k-points, bands at 100 k-points): 4.7 min on 16 vCPUs (Intel Xeon).", "BoltzTraP2, band interpolation and Boltzmann transport, 3 runs (28 atoms, 24 bands): from 42 s (95 irreducible k-points) to 47 s (171 irreducible k-points) on 4 vCPUs (AMD EPYC), summing to 2.2 min.", "BoltzTraP2, band interpolation and search for valleys (28 atoms, 24 bands, 77 irreducible k-points): 2 s on 4 vCPUs (AMD EPYC).", "Together these used 1.9 vCPU-hours."]}}